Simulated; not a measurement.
{"defect": "O in place of N", "passivant": "H", "place": "5.9 Å into the GaN from interface 2, the N face, (000-1), of GaN under SiO₂", "stack": "SiO₂ on the polar faces of GaN", "series": ["H beside O on the N site of GaN in a stack of SiO₂ on the polar faces of GaN, by its depth at interface 1, the Ga face, (0001), of GaN under SiO₂"], "model": "The clean cell has 266 atoms and is 11.5 × 11.5 Å in the plane. It repeats 12 Å of GaN and 13 Å of amorphous SiO₂, with no vacuum. In the plane the GaN has r²SCAN's lattice constant (a = 3.184 Å). The film is one small, fully bonded network of about 2.3 g/cm³, which stands in for the glass. Interface 1 has 12 Ga–O bonds to the film. Interface 2 has seven N–Si and four N–Ga bonds to the film, with four Ga atoms in the film beside it. Both faces' bonding was chosen by counting electrons, to fill every bond and to offset the crystal's polarisation. The cell has one threefold Ga atom and three threefold O atoms. The cell is one of 48 networks that were annealed by switching bonds under a model of springs, with six H atoms on chosen sorts of site. The learned potential PET-MAD relaxed the lowest, and r²SCAN chose among eight for a low energy, a clean gap, a small field in the channel and a usual density. The cell was aged until 47 anneals and pushes with PET-MAD proposed nothing that r²SCAN put 0.01 eV lower. r²SCAN then relaxed its atoms and its period. A real interface has many local structures, and this is only one.", "method": "Plane-wave PAW DFT in our DFT code, with waves that fade out about a cutoff of 510 eV and end at 561, the one k-point (¼, ¼, ¼) and 0.01 eV of Gaussian smearing. The meta-GGA r²SCAN and the screened hybrid HSE06 each relaxed all the atoms, at a fixed lattice. The learned potential PET-MAD, which knows no charge, relaxed 52 starts of the bare defect and 88 with the passivant, and proposed their forms. Rough neutral single points, and then the relaxed states' orbitals, suggested which charges could be stable with the Fermi level between about -0.3 and 3.5 eV on HSE06's scale below. No charge past ±4 was tried, nor past ±2 in a cell that differs from the clean one only by an O atom or an added H. r²SCAN relaxed the likeliest forms, and any that were built by rule, with the charge +1 or 0 when bare and +2, +1 or 0 with the passivant. In each charge that the bare defect or the passivated one held, it also relaxed any new form among the lowest two that another learned potential found from those forms and 32 or more distortions. For the bare and the passivated defect that search had two rounds, whose starts and forms are counted together, repeats included. The second had more and other distortions, and handed up to twice as many forms to r²SCAN. In the end each charge's Gaussian was moved across the layers from the defect's centre, by its fitted dipole over that charge and by 4 Å at most. The dipole was fitted again there, and that correction is the one used unless it gave a lower energy. The forms were then ranked again. HSE06 relaxed the lowest of them, and further starts. Each charge's lowest state was then solved again with a free spin and a search for lower electronic states. A charge counts only if it stays at the defect, and its periodic images are removed by this study's own solution of Komsa and Pasquarello's model for layered dielectrics. The single points are only of the charges that HSE06 holds. So small a cell can't show a shallow level. A layer's band edges are calculated apart, in the same functional on a k-mesh, and lined up by the potential at its inner atoms. They are the bulk material's, and lack a thin layer's confinement, though a monolayer's are those of the lone sheet. A crystal's have r²SCAN's shift from spin–orbit coupling, which nothing else has, and a glass's lie in the tails of its bands. No energy has vibrations or temperature.", "known_errors": "Against 10 measured activation energies of H₂'s reaction with dangling bonds and of the H's loss, with zero-point terms, HSE06 was 0.35 eV off on average (16% of their size). That missed our marks, but beat predicting no change between like cases. The others' mean misses were: HISS 0.36 eV (17%), r²SCAN 0.39 eV (18%). At the Si and Ge of a channel, its barriers counted from H₂ in the gas were on average 0.33 eV too low (21%), and its energies to free an H atom 0.48 eV too high (18%). Some of the measured barriers count from H₂ dissolved in the oxide, which could move that first error by 0.1 eV (6%) either way. Those are all in Si, SiGe, SiC or SiO₂, and no other material's, passivant's or step's energy was checked. r²SCAN's anharmonic X–H stretches were on average 2.6% from 12 measured ones, some of them on free surfaces. That failed our check, as it did no better between like cases than predicting no change. Against 10 measured levels of dangling bonds at Si and SiC under SiO₂, HSE06 was 0.58 eV off on average (28% of the gap). That failed our check, as it did no better between like cases than predicting no change. On Si its +1/0 levels were on average 0.31 eV too low (28%), and its 0/−1 levels 0.13 eV too high (12%). On SiC those of a C adatom over a second-layer C, which may not be the measured centre, were 2.01 eV too high (62%). On the hollow site, which was tried afterwards, its +1/0 level was 0.43 eV too low (13%), and its 0/−1 level 0.92 eV too high (28%). Against 46 measured levels of main-group defects in bulk crystals, placed in the middle of such stacks' channels, HSE06 gave a value for 43, and was 0.13 eV off on average (7% of the gap). That missed our marks, but beat predicting no change between like cases. Against 24 measured levels of transition metals placed likewise, HSE06 was 0.18 eV off on average (13% of the gap). That passed our check. Against 9 measured levels in insulators, which are less surely assigned, HSE06 gave a value for 7, and was 0.54 eV off on average (8% of the insulator's calculated gap), mostly too low. That missed our marks, but beat predicting no change between like cases. Against 36 measured valence offsets at insulators, HSE06 was 0.73 eV off on average (36% of their size), mostly too low. That missed our marks, but beat predicting no change between like cases. HSE06's isotropic hyperfine couplings were a median of 22% from 9 measured ones. That missed our marks, but beat predicting no change between like cases. This stack's HSE06 barrier for holes from GaN into amorphous SiO₂, at its (0001) face, is 1.16 eV (53%) under the median of 4 laboratories' measurements, which span 1.4 eV. This stack's HSE06 barrier for holes from GaN into amorphous SiO₂, at its (000-1) face, is 1.60 eV (60%) under the median of 2 laboratories' measurements, which span 1.1 eV. This stack's HSE06 barrier for electrons from GaN into amorphous SiO₂, at its (0001) face, is 0.31 eV (11%) over one laboratory's measurement. This stack's HSE06 barrier for electrons from GaN into amorphous SiO₂, at its (000-1) face, is 1.10 eV (52%) over one laboratory's measurement. A 4×4 k-mesh moved r²SCAN's formation energies of seven defects by up to 0.03 eV (about 1%) in a stack on Si that is 12 Å wide, and a Si vacancy's by 0.18 eV (about 5%) in one of 11 Å. The search for forms had one round unless the method says two, and it can miss a lower one, above all in a glass. After one round, a harder search put some charge over 0.1 eV lower in r²SCAN in 18 of 70 random defects, by 0.55 eV on average (19% of those formation energies) and up to 1.3. After two, a third round did so in 8 of 50 others, by 0.47 eV on average (23% of those formation energies) and up to 1.0. A state with fewer than two unpaired electrons had our DFT code's light search for lower electronic states, and its standard one lowered none of 180 such states. In 139 defects, VASP's r²SCAN levels on the same structures differed by 0.02 eV on average (0.8% of the first layer's HSE06 gap). In 73 cases drawn at random, a wider search from another seed found a passivated form over 0.1 eV lower in r²SCAN for 21, by up to 3.44 eV (74% of its binding energy). In 69 cases, VASP's r²SCAN binding energy on the same structures differed by 0.03 eV on average (0.5%).", "notes": ["The lone interstitial: In HSE06's charge +1 it brings the new bonds N8–Ga53 and N68–H267. In HSE06's charge −1 it brings the new bonds Ga48–H267, Ga55–H267 and Ga58–H267.", "Bare: None of the other charges that were tried gave HSE06 a deep level in that range. This cell can't show a shallow level.", "With the passivant: In charge +2 the atoms ended in different forms in HSE06 and r²SCAN, so part of their difference is one of structure."], "conventions": "Edges, levels and orbitals count from each functional's own valence edge of GaN, where that layer comes nearest to the bare defect, though a lone interstitial inside that layer counts from the edge at its own place. A built-in field makes that edge vary with depth, which moves any energy that changes the charge. A binding energy is what it takes to remove the passivant, and a reaction energy is negative where passivation gives energy off. An energy at an edge or at mid-gap has the Fermi level there in GaN, and each defect in its lowest held charge. Atoms keep their numbers in the clean stack, added ones follow those, and z runs across the layers. Each near atom is at its periodic image nearest the defect, so a bond may cross the cell's edge. An IAO charge is an atom's charge in our DFT code's intrinsic atomic orbitals.", "band_edges_eV": {"HSE06": {"GaN": {"valence": 0.0, "conduction": 3.21}, "amorphous SiO₂": {"valence": -1.08, "conduction": 6.4}}, "HISS": {"GaN": {"valence": 0.0, "conduction": 4.06}, "amorphous SiO₂": {"conduction": 7.24}}, "TASK": {"GaN": {"valence": 0.0, "conduction": 3.11}, "amorphous SiO₂": {"valence": -0.92, "conduction": 7.58}}, "r²SCAN": {"GaN": {"valence": 0.0, "conduction": 2.36}, "amorphous SiO₂": {"valence": -0.77, "conduction": 5.6}}, "G₀W₀ from HSE06, in the bulk crystal, on HSE06's scale, with no like correction to the defect's levels": {"known_error": "G₀W₀'s edges aren't shown to be better than the hybrids'. It has no vertex terms or vibrations, its gap of Si is 1.41 eV, or 26% over the 1.12 measured at room temperature, and a start from r²SCAN made seven crystals' gaps 6 to 15% narrower.", "GaN": {"valence": -0.8, "conduction": 3.11}}}, "binding_energy_eV": {"against a free H atom": {"with both in charge +1": {"HSE06": -0.61, "HISS": -0.72, "r²SCAN": -0.46}, "at the valence edge": {"HSE06": 2.57, "HISS": 2.94}, "at the conduction edge": {"HISS": 1.71, "r²SCAN": 1.21}}, "against interstitial H, as found at one place 4.8 Å into the GaN": {"at the conduction edge, where HSE06 gives that the charge −1": {"HSE06": 0.85, "r²SCAN": 0.86}}}, "effect on the gap of GaN": {"bare, it has the charge +1 across the gap, as a fixed charge or an ionised donor; with the passivant, it has a deep level in the gap": ["HSE06", "HISS", "TASK", "r²SCAN"]}, "lowest_held_charges_as_the_Fermi_level_rises_through_that_gap": {"bare": {"HSE06": ["+1"], "HISS": ["+1"], "TASK": ["+1"], "r²SCAN": ["+1"]}, "passivated": {"HSE06": ["+2", "0"], "HISS": ["+2", "0"], "TASK": ["+2", "0"], "r²SCAN": ["+2", "0"]}}, "charge_transition_levels_eV": {"bare": "No deep level was found.", "passivated": {"+2/+1, which are never the lowest together in HSE06": {"HSE06": 3.18, "HISS": 3.65, "TASK": 2.83, "r²SCAN": 2.5}, "+2/0": {"HSE06": 2.21, "HISS": 2.64, "TASK": 1.71, "r²SCAN": 1.6}, "+1/0, which are never the lowest together in HSE06": {"HSE06": 1.24, "HISS": 1.63, "TASK": 0.59, "r²SCAN": 0.7}}}, "agreement_of_the_functionals": {"spread_of_the_binding_energy_at_mid-gap": "0.09 eV, or 9% of HSE06's binding energy", "all_give_the_reaction_with_the_elements_one_sign": true}, "bare_at_mid-gap_in_HSE06": [{"charge": "+1", "net_spin_moment_mu_B": 0, "atoms": [{"atom": "O267", "bonds_angstrom": {"Ga86": 2.017, "Ga83": 2.023, "Ga80": 2.028, "Ga53": 2.036}, "bond_angles_degrees": [108.8, 109.2, 109.7, 109.7, 109.7, 109.7], "iao_charge": -0.7}], "new_bonds_angstrom": {"Ga53–O267": 2.04, "Ga80–O267": 2.03, "Ga83–O267": 2.02, "Ga86–O267": 2.02}, "largest_move_of_a_host_atom_angstrom": {"within 5 Å": 0.09, "beyond": 0.02}, "included_correction_for_periodic_images_eV": 0.08}], "passivated_in_HSE06": [{"charge": "+2", "net_spin_moment_mu_B": 0, "atoms": [{"atom": "O267", "bonds_angstrom": {"Ga83": 2.015, "Ga80": 2.02, "Ga53": 2.049, "Ga86": 2.074}, "bond_angles_degrees": [107.6, 108.2, 108.3, 108.6, 110.4, 113.7], "iao_charge": -0.71}, {"atom": "H268", "bonds_angstrom": {"N41": 1.018}, "iao_charge": 0.28}, {"atom": "Ga26", "bonds_angstrom": {"N8": 1.868, "N10": 1.913, "N13": 1.926, "O172": 2.062}, "bond_angles_degrees": [81.5, 86.2, 103.5, 116.1, 121.3, 122.6], "iao_charge": 0.92, "iao_charge_in_the_clean_stack": 0.86}, {"atom": "N41", "bonds_angstrom": {"H268": 1.018, "Ga53": 1.927, "Ga58": 1.978, "Ga55": 1.98}, "bond_angles_degrees": [79.0, 79.2, 84.5, 116.3, 118.1, 118.3], "iao_charge": -0.83, "iao_charge_in_the_clean_stack": -0.85}], "new_bonds_angstrom": {"Ga26–O172": 2.06, "N41–H268": 1.02, "Ga80–O267": 2.02, "Ga83–O267": 2.02, "Ga86–O267": 2.07}, "broken_bonds_angstrom": {"Ga26–N41": 3.02}, "largest_move_of_a_host_atom_angstrom": {"within 5 Å": 0.66, "beyond": 0.19}, "included_correction_for_periodic_images_eV": 0.32, "near_atoms_angstrom": {"O267": [-0.53, 0.48, -0.47], "Ga86": [1.33, 1.02, 0.28], "Ga80": [-0.98, -1.38, 0.18], "H268": [1.27, 1.0, -1.77], "N70": [2.55, -0.28, -0.48], "Ga83": [-1.89, 1.81, 0.19], "N95": [-0.97, -1.29, 2.08], "Ga53": [-0.61, 0.46, -2.52], "N67": [0.36, -2.59, -0.48], "N101": [1.21, 0.98, 2.17], "Ga113": [-0.56, 0.46, 2.86], "Ga85": [2.13, -2.08, 0.15], "N41": [1.23, 0.98, -2.79], "N35": [-1.34, -2.97], "N100": [2.11, -2.07, 2.06], "Ga55": [2.65, -0.36, -2.44], "Ga115": [2.57, -0.32, 2.74], "Ga112": [0.36, -2.58, 2.73], "N71": [-1.38, 3.52, -0.53], "N65": [-3.58, 1.24, -0.53], "N38": [-1.85, 1.75, -3.1], "Ga58": [1.72, 2.87, -2.48], "N8": [-0.62, 0.36, -5.68], "Ga26": [1.17, 0.89, -5.81], "N10": [2.62, -0.35, -5.75], "N13": [1.65, 2.75, -6.0], "O172": [1.07, 0.22, -7.76]}}, {"charge": "+1", "net_spin_moment_mu_B": 1, "atoms": [{"atom": "O267", "bonds_angstrom": {"Ga83": 1.967, "Ga80": 2.012, "Ga53": 2.029, "Ga86": 2.034}, "bond_angles_degrees": [100.2, 106.4, 108.5, 110.5, 115.0, 115.5], "iao_charge": -0.7}, {"atom": "H268", "bonds_angstrom": {"N70": 1.038, "Ga86": 1.795}, "bond_angles_degrees": [167.6], "iao_charge": 0.2}, {"atom": "Ga86", "bonds_angstrom": {"H268": 1.795, "N101": 1.912, "N73": 1.923, "O267": 2.034}, "bond_angles_degrees": [95.9, 100.1, 109.4, 111.0, 116.7, 119.5], "iao_charge": 0.67, "iao_charge_in_the_clean_stack": 0.85}, {"atom": "N70", "bonds_angstrom": {"H268": 1.038, "Ga88": 1.917, "Ga85": 1.926, "Ga55": 1.929}, "bond_angles_degrees": [94.6, 96.7, 104.4, 117.1, 118.1, 118.3], "iao_charge": -0.82, "iao_charge_in_the_clean_stack": -0.85}], "new_bonds_angstrom": {"Ga53–O267": 2.03, "N70–H268": 1.04, "Ga80–O267": 2.01, "Ga83–O267": 1.97, "Ga86–O267": 2.03, "Ga86–H268": 1.79}, "broken_bonds_angstrom": {"N70–Ga86": 2.82}, "largest_move_of_a_host_atom_angstrom": {"within 5 Å": 0.52, "beyond": 0.09}, "hirshfeld_spins": {"Ga86": 0.31, "N70": 0.15, "N101": 0.09, "O267": 0.07}, "hyperfine_couplings_MHz": [{"atom": "Ga86", "isotope": "Ga-69", "isotropic": 2660.7, "principal_values": [2571.2, 2573.1, 2837.9]}, {"atom": "O267", "isotope": "O-17", "isotropic": -131.6, "principal_values": [-151.9, -121.5, -121.3]}, {"atom": "H268", "isotope": "H-1", "isotropic": -55.4, "principal_values": [-95.2, -94.7, 23.6]}, {"atom": "N70", "isotope": "N-14", "isotropic": 53.8, "principal_values": [44.6, 44.7, 72.0]}], "localised_orbitals": [{"eV": 1.9, "spin": "up", "filling": 1.0, "share_on_the_near_atoms": 0.85, "largest_shares": {"Ga86": 0.22, "H268": 0.2, "N70": 0.12, "N101": 0.09}}], "included_correction_for_periodic_images_eV": 0.08}, {"charge": "0", "net_spin_moment_mu_B": 0, "atoms": [{"atom": "O267", "bonds_angstrom": {"Ga83": 1.913, "Ga53": 1.921, "Ga86": 2.111, "Ga80": 2.148}, "bond_angles_degrees": [91.5, 109.9, 110.5, 110.7, 111.0, 119.7], "iao_charge": -0.73}, {"atom": "H268", "bonds_angstrom": {"Ga86": 1.696, "Ga80": 1.702}, "bond_angles_degrees": [127.8], "iao_charge": -0.21}], "new_bonds_angstrom": {"Ga53–O267": 1.92, "Ga80–O267": 2.15, "Ga80–H268": 1.7, "Ga83–O267": 1.91, "Ga86–O267": 2.11, "Ga86–H268": 1.7}, "largest_move_of_a_host_atom_angstrom": {"within 5 Å": 0.14, "beyond": 0.05}, "localised_orbitals": [{"eV": 0.56, "spin": "both", "filling": 1.0, "share_on_the_near_atoms": 0.78, "largest_shares": {"H268": 0.29, "N95": 0.09, "N70": 0.09, "N67": 0.08}}], "included_correction_for_periodic_images_eV": 0.0}], "hydrogen's_vibrations_in_r²SCAN": {"charge": "+2", "stretches_with_only_that_bond's_atoms_moving_per_cm": [{"bond": "N41–H268", "length_angstrom": 1.02, "with_H": {"harmonic": 3406, "anharmonic_fundamental": 3260}, "with_D": {"harmonic": 2489, "anharmonic_fundamental": 2409}}], "harmonic_modes_of_its_H_with_all_other_atoms_held_per_cm": [933, 973, 3315], "their_zero_point_energy_eV": {"H": 0.324, "D": 0.229}}, "higher_forms_with_the_passivant": {"charge +2": {"HSE06": [{"eV_higher": 0.17, "net_spin_moment_mu_B": 0, "new_bonds_angstrom": {"N8–Ga53": 2.02, "Ga26–O172": 2.08, "N41–H268": 1.02, "Ga80–O267": 1.94, "Ga83–O267": 1.94, "Ga86–O267": 1.97}, "broken_bonds_angstrom": {"N8–Ga169": 3.16, "Ga26–N41": 3.11}}], "r²SCAN": [{"eV_higher": 0.05, "net_spin_moment_mu_B": 0, "new_bonds_angstrom": {"Ga53–O267": 2.07, "Ga80–O267": 2.0, "Ga83–O267": 2.02, "Ga86–O267": 2.03, "N95–H268": 1.03}}, {"eV_higher": 0.17, "net_spin_moment_mu_B": 0, "new_bonds_angstrom": {"Ga53–O267": 2.06, "N73–H268": 1.03, "Ga80–O267": 2.04, "Ga83–O267": 2.04, "Ga86–O267": 2.0}}, {"eV_higher": 0.2, "net_spin_moment_mu_B": 0, "new_bonds_angstrom": {"Ga53–O267": 2.06, "N70–H268": 1.03, "Ga80–O267": 2.03, "Ga83–O267": 2.04, "Ga86–O267": 1.97}}, {"eV_higher": 0.27, "net_spin_moment_mu_B": 0, "new_bonds_angstrom": {"Ga53–O267": 2.07, "N67–H268": 1.03, "Ga80–O267": 2.01, "Ga83–O267": 2.03, "Ga86–O267": 2.03}}]}, "charge +1": {"HSE06": [{"eV_higher": 0.05, "net_spin_moment_mu_B": 1, "new_bonds_angstrom": {"Ga53–O267": 2.01, "Ga80–O267": 2.06, "Ga83–O267": 2.0, "Ga86–O267": 2.04}}], "r²SCAN": [{"eV_higher": 0.03, "net_spin_moment_mu_B": 1, "new_bonds_angstrom": {"Ga53–O267": 2.0, "Ga80–O267": 2.06, "Ga83–O267": 1.99, "Ga86–H268": 1.95}}, {"eV_higher": 0.12, "net_spin_moment_mu_B": 1, "new_bonds_angstrom": {"Ga53–O267": 2.09, "Ga80–O267": 2.04, "Ga83–O267": 1.98, "Ga86–O267": 2.03}}]}, "charge 0": {"HSE06": [{"eV_higher": 0.06, "net_spin_moment_mu_B": 0, "new_bonds_angstrom": {"Ga53–H268": 1.62, "Ga80–O267": 1.88, "Ga83–O267": 1.95, "Ga86–O267": 1.96}}], "r²SCAN": [{"eV_higher": 0.1, "net_spin_moment_mu_B": 0, "new_bonds_angstrom": {"Ga53–H268": 1.61, "Ga80–O267": 1.89, "Ga83–O267": 1.96, "Ga86–O267": 1.96}}, {"eV_higher": 0.27, "net_spin_moment_mu_B": 0, "new_bonds_angstrom": {"Ga53–H268": 1.62, "Ga80–O267": 1.96, "Ga83–O267": 1.89, "Ga86–O267": 1.97}}, {"eV_higher": 1.73, "net_spin_moment_mu_B": 0, "new_bonds_angstrom": {"Ga53–O267": 1.95, "N70–H268": 1.06, "Ga80–O267": 1.97, "Ga83–O267": 1.91, "Ga86–O267": 2.21, "Ga86–H268": 1.77}, "broken_bonds_angstrom": {"N70–Ga86": 2.81}}]}}, "run_times": ["r²SCAN relaxation in our DFT code, 28 runs (266 to 267 atoms): 59 to 561 s each on 16 vCPUs (AMD EPYC, Intel Xeon).", "search of the defect's forms with the learned potential PET-MAD, 6 runs (266 to 267 atoms): 206 to 942 s each on 16 vCPUs (AMD EPYC, Intel Xeon).", "r²SCAN single point with a search for lower states in our DFT code, 4 runs (266 to 267 atoms): 203 to 272 s each on 16 vCPUs (AMD EPYC).", "r²SCAN rough single points on the proposed forms in our DFT code, 18 runs (266 to 267 atoms): 123 to 208 s each on 16 vCPUs (AMD EPYC, AMD EPYC 9755, Intel Xeon 6975P-C).", "r²SCAN relaxation in our DFT code, 32 runs (266 to 267 atoms): 12 to 27 s each on one H100.", "relaxations with a learned potential, and not DFT, 15 runs (266 to 267 atoms): 4 to 16 s each on one shared H100.", "r²SCAN single point with a search for lower states in our DFT code, 5 runs (266 to 267 atoms): 13 to 26 s each on one H100.", "HSE06 relaxation in our DFT code (266 atoms): 371 s on 16 vCPUs (AMD EPYC).", "HSE06 single point with a search for lower states in our DFT code, 3 runs (266 to 267 atoms): 37 to 42 s each on one H200.", "HSE06 relaxation in our DFT code, 11 runs (266 to 267 atoms): 17 to 50 s each on one H100.", "HSE06 single point with a search for lower states in our DFT code, 6 runs (266 to 267 atoms): 39 to 86 s each on one H100.", "HISS single point with a search for lower states in our DFT code, 4 runs (266 to 267 atoms): 53 to 101 s each on one H100.", "HISS single point with a search for lower states in our DFT code (266 atoms): 93 s on one H200.", "TASK single point with a search for lower states in our DFT code, 4 runs (266 to 267 atoms): 13 to 28 s each on one H100.", "TASK single point with a search for lower states in our DFT code (266 atoms): 142 s on 16 vCPUs (AMD EPYC).", "r²SCAN displacements of hydrogen in our DFT code (267 atoms): 779 s on 16 vCPUs (Intel Xeon 6975P-C).", "HSE06 relaxation in our DFT code, 4 runs (267 atoms): 19 to 29 s each on one H200."]}